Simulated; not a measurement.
{"formula": "CrTi3Sb2(PO4)6", "space_group": "P1", "property": "electric field gradients and quadrupole couplings", "method": {"name": "r²SCAN+U (U = 1 eV on Cr and 1.4 eV on Ti)", "program": "dft", "known_error": "In our tests on 74 crystals, none a known magnet or with a U, 83 quadrupole couplings lay typically 10% from the measured ones, but small ones can be far off, and in four salts with nearly degenerate d orbitals Fe's Mössbauer splittings were mostly 1.6 to 3 times too large."}, "notes": ["The gradients are for atoms at rest. Vzz is the tensor's principal value of largest size. A coupling is the size of eQVzz/h, for the isotope's tabulated quadrupole moment Q (Stone, IAEA, INDC(NDS)-0833, 2021). A site's number counts its element's sites in the structure's order.", "Spin–orbit coupling is left out, which can move the gradients at and beside Sb. In our tests it moved some heavy elements' by next to nothing, and Bi's in Bi₂Se₃ by over half.", "The remaining notes are on the crystal's structure and ground state.", "In our tests on oxides, the gap in r²SCAN with a U missed measured ones by 0.5 eV on average, and was about as often too wide as too narrow.", "r²SCAN+U can choose the wrong magnetic order, or give one to a crystal that really has none.", "With a U, an order of the d orbitals can distort a crystal far more than it really does."], "caution": "Some of these results are doubtful; see the notes after them.", "values": {"sites": {"Cr": {"Vzz_1e21_V_per_m2": 0.54, "asymmetry": 0.89, "isotope": "53Cr", "quadrupole_coupling_size_MHz": 1.97, "highest_NQR_line_MHz": 1.11}, "Ti1": {"Vzz_1e21_V_per_m2": -0.88, "asymmetry": 0.69, "isotope": "49Ti", "quadrupole_coupling_size_MHz": 5.26, "highest_NQR_line_MHz": 1.07}, "Ti2": {"Vzz_1e21_V_per_m2": 3.0, "asymmetry": 0.69, "isotope": "49Ti", "quadrupole_coupling_size_MHz": 17.9, "highest_NQR_line_MHz": 3.64}, "Ti3": {"Vzz_1e21_V_per_m2": 7.14, "asymmetry": 0.31, "isotope": "49Ti", "quadrupole_coupling_size_MHz": 42.7, "highest_NQR_line_MHz": 9.05}, "Sb1": {"Vzz_1e21_V_per_m2": 72.7, "asymmetry": 0.09, "Vzz_axis": "towards a neighbouring O", "isotope": "121Sb", "quadrupole_coupling_size_MHz": 954, "highest_NQR_line_MHz": 286}, "Sb2": {"Vzz_1e21_V_per_m2": -31.7, "asymmetry": 0.05, "Vzz_axis": "at 43° to its shortest bond (to O)", "isotope": "121Sb", "quadrupole_coupling_size_MHz": 416, "highest_NQR_line_MHz": 125}, "P1": {"Vzz_1e21_V_per_m2": -2.17, "asymmetry": 0.81}, "P2": {"Vzz_1e21_V_per_m2": 4.35, "asymmetry": 0.73}, "P3": {"Vzz_1e21_V_per_m2": -2.69, "asymmetry": 0.99}, "P4": {"Vzz_1e21_V_per_m2": 3.75, "asymmetry": 0.69}, "P5": {"Vzz_1e21_V_per_m2": 1.44, "asymmetry": 0.81}, "P6": {"Vzz_1e21_V_per_m2": 4.36, "asymmetry": 0.68}, "O1": {"Vzz_1e21_V_per_m2": 9.07, "asymmetry": 0.21, "isotope": "17O", "quadrupole_coupling_size_MHz": 5.62, "highest_NQR_line_MHz": 1.67}, "O2": {"Vzz_1e21_V_per_m2": 9.77, "asymmetry": 0.16, "isotope": "17O", "quadrupole_coupling_size_MHz": 6.05, "highest_NQR_line_MHz": 1.81}, "O3": {"Vzz_1e21_V_per_m2": 10.4, "asymmetry": 0.37, "isotope": "17O", "quadrupole_coupling_size_MHz": 6.46, "highest_NQR_line_MHz": 1.89}, "O4": {"Vzz_1e21_V_per_m2": 9.32, "asymmetry": 0.09, "isotope": "17O", "quadrupole_coupling_size_MHz": 5.77, "highest_NQR_line_MHz": 1.73}, "O5": {"Vzz_1e21_V_per_m2": -10.1, "asymmetry": 0.92, "isotope": "17O", "quadrupole_coupling_size_MHz": 6.27, "highest_NQR_line_MHz": 1.68}, "O6": {"Vzz_1e21_V_per_m2": 11.0, "asymmetry": 0.25, "isotope": "17O", "quadrupole_coupling_size_MHz": 6.82, "highest_NQR_line_MHz": 2.02}, "O7": {"Vzz_1e21_V_per_m2": 9.56, "asymmetry": 0.22, "isotope": "17O", "quadrupole_coupling_size_MHz": 5.92, "highest_NQR_line_MHz": 1.76}, "O8": {"Vzz_1e21_V_per_m2": 9.15, "asymmetry": 0.19, "isotope": "17O", "quadrupole_coupling_size_MHz": 5.66, "highest_NQR_line_MHz": 1.69}, "O9": {"Vzz_1e21_V_per_m2": 9.18, "asymmetry": 0.12, "isotope": "17O", "quadrupole_coupling_size_MHz": 5.68, "highest_NQR_line_MHz": 1.7}, "O10": {"Vzz_1e21_V_per_m2": 9.36, "asymmetry": 0.1, "isotope": "17O", "quadrupole_coupling_size_MHz": 5.79, "highest_NQR_line_MHz": 1.74}, "O11": {"Vzz_1e21_V_per_m2": -8.97, "asymmetry": 0.97, "isotope": "17O", "quadrupole_coupling_size_MHz": 5.55, "highest_NQR_line_MHz": 1.47}, "O12": {"Vzz_1e21_V_per_m2": 9.74, "asymmetry": 0.12, "isotope": "17O", "quadrupole_coupling_size_MHz": 6.03, "highest_NQR_line_MHz": 1.8}, "O13": {"Vzz_1e21_V_per_m2": 9.44, "asymmetry": 0.09, "isotope": "17O", "quadrupole_coupling_size_MHz": 5.84, "highest_NQR_line_MHz": 1.75}, "O14": {"Vzz_1e21_V_per_m2": 8.52, "asymmetry": 0.28, "isotope": "17O", "quadrupole_coupling_size_MHz": 5.28, "highest_NQR_line_MHz": 1.56}, "O15": {"Vzz_1e21_V_per_m2": 9.23, "asymmetry": 0.23, "isotope": "17O", "quadrupole_coupling_size_MHz": 5.72, "highest_NQR_line_MHz": 1.7}, "O16": {"Vzz_1e21_V_per_m2": 9.34, "asymmetry": 0.12, "isotope": "17O", "quadrupole_coupling_size_MHz": 5.78, "highest_NQR_line_MHz": 1.73}, "O17": {"Vzz_1e21_V_per_m2": 9.51, "asymmetry": 0.18, "isotope": "17O", "quadrupole_coupling_size_MHz": 5.89, "highest_NQR_line_MHz": 1.76}, "O18": {"Vzz_1e21_V_per_m2": 9.07, "asymmetry": 0.37, "isotope": "17O", "quadrupole_coupling_size_MHz": 5.61, "highest_NQR_line_MHz": 1.64}, "O19": {"Vzz_1e21_V_per_m2": 8.87, "asymmetry": 0.25, "isotope": "17O", "quadrupole_coupling_size_MHz": 5.49, "highest_NQR_line_MHz": 1.63}, "O20": {"Vzz_1e21_V_per_m2": -9.99, "asymmetry": 0.91, "isotope": "17O", "quadrupole_coupling_size_MHz": 6.18, "highest_NQR_line_MHz": 1.66}, "O21": {"Vzz_1e21_V_per_m2": 10.9, "asymmetry": 0.25, "isotope": "17O", "quadrupole_coupling_size_MHz": 6.74, "highest_NQR_line_MHz": 2.0}, "O22": {"Vzz_1e21_V_per_m2": 9.39, "asymmetry": 0.22, "isotope": "17O", "quadrupole_coupling_size_MHz": 5.81, "highest_NQR_line_MHz": 1.73}, "O23": {"Vzz_1e21_V_per_m2": -10.2, "asymmetry": 0.86, "isotope": "17O", "quadrupole_coupling_size_MHz": 6.3, "highest_NQR_line_MHz": 1.71}, "O24": {"Vzz_1e21_V_per_m2": 8.5, "asymmetry": 0.4, "isotope": "17O", "quadrupole_coupling_size_MHz": 5.26, "highest_NQR_line_MHz": 1.53}}}, "structure": {"cell": {"a": 8.379, "b": 8.383, "c": 9.039, "alpha": 63.2, "beta": 62.79, "gamma": 60.21}, "sites": [["Cr", "1a", 0, 0, 0], ["Ti", "1a", 0.1912, 0.2062, 0.4179], ["Ti", "1a", 0.4975, 0.5049, 0.5132], ["Ti", "1a", 0.7019, 0.7073, 0.8959], ["Sb", "1a", 0.3286, 0.3284, 0.9493], ["Sb", "1a", 0.8668, 0.8754, 0.3952], ["P", "1a", 0.0997, 0.8159, 0.709], ["P", "1a", 0.3074, 0.5975, 0.2182], ["P", "1a", 0.3862, 0.1041, 0.7103], ["P", "1a", 0.5944, 0.8824, 0.2165], ["P", "1a", 0.8136, 0.3856, 0.7096], ["P", "1a", 0.8678, 0.3132, 0.2243], ["O", "1a", 0.0044, 0.3743, 0.5588], ["O", "1a", 0.0205, 0.3061, 0.278], ["O", "1a", 0.0668, 0.8262, 0.8856], ["O", "1a", 0.086, 0.0118, 0.5693], ["O", "1a", 0.0993, 0.7604, 0.2056], ["O", "1a", 0.2231, 0.0631, 0.8715], ["O", "1a", 0.2966, 0.4082, 0.2471], ["O", "1a", 0.3077, 0.6721, 0.6517], ["O", "1a", 0.3213, 0.602, 0.3796], ["O", "1a", 0.3695, 0.1178, 0.5428], ["O", "1a", 0.3734, 0.3071, 0.6936], ["O", "1a", 0.3961, 0.0331, 0.2701], ["O", "1a", 0.4526, 0.6522, 0.0518], ["O", "1a", 0.583, 0.959, 0.7254], ["O", "1a", 0.621, 0.6897, 0.3591], ["O", "1a", 0.6423, 0.8651, 0.0416], ["O", "1a", 0.6695, 0.3851, 0.6484], ["O", "1a", 0.6778, 0.3261, 0.372], ["O", "1a", 0.7365, 0.5764, 0.7434], ["O", "1a", 0.7513, 0.9477, 0.203], ["O", "1a", 0.8387, 0.2174, 0.8722], ["O", "1a", 0.8508, 0.4588, 0.0531], ["O", "1a", 0.9405, 0.1048, 0.2046], ["O", "1a", 0.9556, 0.7504, 0.7184]], "relaxed_in": "r²SCAN+U (U = 1 eV on Cr and 1.4 eV on Ti)", "starting_structure": "a calculated one from the Alexandria database"}, "ground_state": {"method": "r²SCAN+U", "program": "dft", "energy_above_hull_meV_per_atom": 89, "magnetic_order": "ferrimagnetic", "kind_of_order_is_decided_in_this_method": false}, "notes_on_the_results": {"notes": ["By Löwdin's projections, Sb1's p orbital along the axis of Vzz holds 0.39 electrons, and the two across it 1.00 each on average; Sb2's p orbital along the axis of Vzz holds 0.68 electrons, and the two across it 0.44 each on average. These counts move charge from anions to cations, so they compare only between sites with like neighbours, and to about 0.03 electron. In our tests such counts followed large changes of a gradient, but not always those of about 10%.", "The gradients are those of the magnetic state, whose order, uneven filling of the orbitals or slight distortion can give a site a gradient or an asymmetry that the structure's symmetry forbids. Where it makes a site's atoms differ, the largest is given. Vzz runs from +0.45 to +0.54 at Cr, from −0.88 to −0.84 at Ti1 and from −2.69 to +2.67 at P3. An NQR line leaves out the hyperfine field of that order, which would split it.", "Where the asymmetry is near 1, Vzz's sign and axis say little.", "The remaining notes are on the crystal's structure and ground state.", "The crystal's relaxation began in space group R3 with 36 atoms in the primitive cell, and didn't keep that symmetry.", "Started from a learned potential's guess instead, DFT relaxes the crystal into another form, with space group P1 and 13.38 Å³ per atom, which is 17 meV per atom lower, and which the energy above the hull doesn't count.", "The electrons with a U may settle in several states, and this is the lowest that a search found in this cell."]}, "run_times": {"this_property": ["r²SCAN+U single point with electric field gradients (72 atoms, 40 k-points, spin-polarised): 10 min on 16 vCPUs (AMD EPYC).", "r²SCAN+U single point (72 atoms, 40 k-points, spin-polarised): 12 min on 16 vCPUs (AMD EPYC).", "Together these used 6.0 vCPU-hours."]}}